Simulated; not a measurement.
{"formula": "K2TbDyTe4", "space_group": "P2/m", "property": "effective masses", "method": {"name": "r²SCAN+rVV10 without spin–orbit coupling or phonons, as the bare bands' conductivity masses, averaged over each edge's carriers at 300 K", "program": "Our DFT code and BoltzTraP2 26.3.1", "known_error": "We have no test with 4f electrons in the core, and in our tests against HSE06 with spin–orbit coupling, r²SCAN's mean masses were 8% off for the electrons of 12 semiconductors and 13% off for the holes of nine, which were mostly too light."}, "notes": ["A carrier's mass is the harmonic mean over directions.", "The distance to the next band is the least at one k-point, among the states within 0.1 eV of the edge.", "Spin–orbit coupling on its heavy atoms can change the masses markedly.", "Real 4f levels, which are left out, can lie within the gap, and then take the place of a band edge.", "Spin–orbit coupling splits a degenerate valence top, and can make the holes' density-of-states mass lighter.", "Coordinates of k are in the reciprocal axes of the conventional cell.", "The remaining notes are on the crystal's structure and ground state.", "Tb and Dy are calculated as trivalent, with their 4f electrons held in the core, so those moments and levels are left out. Their PAW files are pslibrary's, regenerated with an added f projector that was set by agreement with VASP.", "The gap in r²SCAN+rVV10 is typically 20 to 30% too narrow, by our tests.", "With spin–orbit coupling a gap in r²SCAN+rVV10 is usually too narrow, so it needn't be nearer the real one than the gap without.", "The ground state's values with spin–orbit coupling are our DFT code's without it, plus the changes that VASP finds in r²SCAN, since our DFT code can't add it with our PAW files that hold 4f electrons in the core."], "caution": "The crystal's structure or ground state is in some doubt; see the notes after the results.", "structure": {"cell": {"a": 7.725, "b": 4.46, "c": 8.5, "beta": 107.64}, "sites": [["K", "1a", 0, 0, 0], ["K", "1e", 0.5, 0.5, 0], ["Tb", "1f", 0, 0.5, 0.5], ["Dy", "1g", 0.5, 0, 0.5], ["Te", "2m", 0.2383, 0, 0.7121], ["Te", "2n", 0.2638, 0.5, 0.2884]], "relaxed_in": "r²SCAN+rVV10", "starting_structure": "a calculated one from the Alexandria database"}, "values": {"electron_mass_mₑ": 0.48, "electron_masses_by_direction_mₑ": {"along b": 0.41, "at 2° from a": 0.42, "at 2° from the normal to the ab plane": 0.74}, "electron_density_of_states_mass_mₑ": 1.2, "effective_density_of_conduction_states_at_300_K_per_cm3": 3.5e+19, "conduction_bottom_at": "zone-boundary point k = (0.5, 0.5, −0.5)", "distance_to_the_next_conduction_band_eV": 0.0, "hole_mass_mₑ": 0.51, "hole_masses_by_direction_mₑ": {"along a": 0.37, "along b": 0.37, "normal to the ab plane": 2.2}, "hole_density_of_states_mass_mₑ": 0.99, "effective_density_of_valence_states_at_300_K_per_cm3": 2.5e+19, "valence_top_at": "Γ", "distance_to_the_next_valence_band_eV": 0.0}, "ground_state": {"method": "r²SCAN+rVV10", "program": "our DFT code", "energy_above_hull_meV_per_atom": 0, "magnetic_order_without_4f_moments": "none"}, "notes_on_the_results": {"notes": ["The conduction band comes within 0.02 eV of its bottom at Γ too.", "Two bands meet at the valence top, to within 5 meV.", "The remaining notes are on the crystal's structure and ground state.", "The ground state's band edges weren't searched for again with spin–orbit coupling, so its gap with that may be too wide."]}, "run_times": {"this_property": ["Our DFT code, r²SCAN+rVV10 single point with band energies, 6 runs (8 atoms, 32 k-points): from 11 s (bands at 63 k-points) to 20 s (bands at 264 k-points) on 16 vCPUs, summing to 84 s.", "BoltzTraP2, band interpolation and Boltzmann transport (8 atoms, 5 bands, 643 irreducible k-points): 32 s on 4 vCPUs (AMD EPYC).", "Together these used 25 vCPU-minutes."]}}